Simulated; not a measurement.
{"formula": "Pb2SiO4", "space_group": "P-1", "property": "relaxed structure and formation energy", "method": {"name": "r²SCAN", "program": "dft", "known_error": "On oxides and halides in our tests, it missed measured formation enthalpies by 0.07 eV per atom and volumes by 1% on average. Its competing phases and elements may have used any of our builds. Put on one zero, their energies agreed within 0.13 meV per atom in nine of ten, but about one magnetic run in fifty ended in another state."}, "notes": ["A learned potential took the relaxation's first steps, and DFT finished it. No distortion of lower symmetry was looked for, except any that an order of spins or orbitals brings, so the crystal may be unstable against one.", "The values with spin–orbit coupling rest on a further run, with no atom moved. All the others leave it out. In our tests on four compounds of Pb, formation energies lay 0.12 eV per atom below measured enthalpies on average without the coupling, and 0.03 below with it.", "The hull is built from a list of measured and predicted phases of these elements, in the same method. Most of those were relaxed by a learned potential and then loosely by DFT, which in a few left the potential's cell as it was.", "Without spin–orbit coupling, which lowers free atoms of Tl, Pb, Bi and Po, the cohesive energy is too high.", "A label such as Pb1 counts that element's sites, in the structure's order.", "The formation energy is relative to fcc Pb, diamond Si and O₂ molecules.", "The gap in r²SCAN is typically 20 to 30% too narrow, by our tests.", "With spin–orbit coupling a gap in r²SCAN is usually too narrow, so it needn't be nearer the real one than the gap without."], "values": {"formation_energy_eV_per_atom": -2.053, "energy_above_hull_meV_per_atom": 0, "cohesive_energy_eV_per_atom": 5.15, "band_gap_eV": 3.02, "gap_is_direct": true, "least_direct_gap_eV": 3.02, "density_g_per_cm3": 7.44, "volume_Å3_per_atom": 16.14, "magnetic_order": "none", "formation_energy_with_spin_orbit_eV_per_atom": -1.975, "band_gap_with_spin_orbit_eV": 2.89, "least_direct_gap_with_spin_orbit_eV": 2.89, "dimensions_of_bonding": 3, "is_polar": false, "nearest_neighbours_Å": {"Si–O": 1.62, "Pb–O": 2.2}, "neighbours": {"Pb1": "5 O (3 at 2.20 to 2.32 and 2 at 2.98 to 3.06 Å) [distorted PbO₃ trigonal pyramid; 1 more O at 3.23 Å]", "Pb2 and Pb4": "5 O at 2.21 to 2.85 Å [more O from 3.15 Å]", "Pb3": "4 O (3 at 2.28 to 2.31 and 1 at 2.77 Å) [PbO₄, all to one side, with angles of 70 to 125°; 3 more O at 3.22 to 3.25 Å]", "Si1 and Si2": "4 O at 1.62 to 1.65 Å [SiO₄ tetrahedron, angles 106 to 112°]", "O1": "1 Si at 1.62 Å and 2 Pb at 2.41 and 2.68 Å", "O2 and O6": "4 Pb at 2.20 to 2.42 Å", "O3": "2 Si at 1.64 and 1.65 Å (143° apart)", "O4 and O7": "1 Si at 1.62 Å and 3 Pb (1 at 2.32 to 2.35 and 2 at 2.76 to 2.98 Å)", "O5": "1 Si at 1.62 Å and 2 Pb at 2.29 and 2.68 Å", "O8": "2 Si at 1.64 Å (173° apart)"}, "shortest_distances_of_other_pairs_Å": {"Si–Si": 3.12, "Pb–Pb": 3.43, "Pb–Si": 3.53}, "lowest_mixture_of_other_formulas": [{"formula": "Pb3Si2O7", "space_group": "R-3c", "share_of_atoms": 0.857, "formation_energy_eV_per_atom": -2.186, "structure_is_from": "the Materials Project"}, {"formula": "PbO", "space_group": "P4/nmm", "share_of_atoms": 0.143, "formation_energy_eV_per_atom": -1.248, "structure_is_from": "the Materials Project"}], "energy_above_that_mixture_meV_per_atom": -1}, "measured": ["Measured on Pb2SiO4 (monoclinic): density 7.6 g/cm³ (298 K).", "Measured on Pb2SiO4 (P2/m): density 7600 kg/m³.", "Measured on Pb2SiO4 (phase not stated): density 7.6 g/cm³.", "Measured on Pb2SiO4 (phase not stated): formation enthalpy -312.7 kcal/mol, or -1.937 eV/atom (298 K).", "Measured on Pb2SiO4 (phase not stated): formation enthalpy -1309 kJ/mol (crystalline state).", "Measured on Pb2SiO4 (phase not stated): formation enthalpy -312.7 kcal/mol (298 K).", "Measured on SiPb2O4 (C2): volume 16.01 Å³/atom (diffraction)."], "structure": {"cell": {"a": 7.189, "b": 7.227, "c": 9.975, "alpha": 88.61, "beta": 77.73, "gamma": 63.57}, "sites": [["Pb", "2i", 0.1536, 0.2644, 0.1899], ["Pb", "2i", 0.2352, 0.0058, 0.5365], ["Pb", "2i", 0.2572, 0.4954, 0.4831], ["Pb", "2i", 0.3166, 0.2055, 0.8144], ["Si", "2i", 0.2237, 0.7414, 0.1566], ["Si", "2i", 0.3479, 0.6879, 0.8356], ["O", "2i", 0.0145, 0.7272, 0.2443], ["O", "2i", 0.0999, 0.3121, 0.4149], ["O", "2i", 0.2114, 0.773, 0.9943], ["O", "2i", 0.2122, 0.6222, 0.7526], ["O", "2i", 0.2636, 0.9198, 0.2225], ["O", "2i", 0.3992, 0.1911, 0.5872], ["O", "2i", 0.4152, 0.8559, 0.7582], ["O", "2i", 0.432, 0.5187, 0.1575]], "relaxed_in": "r²SCAN", "before_relaxation": {"source": "a calculated one from the Materials Cloud three-dimensional crystals database, as copied in the data set Massive Atomic Diversity", "space_group": "P-1", "cell": {"a": 7.136, "b": 7.185, "c": 9.959, "alpha": 88.6, "beta": 77.63, "gamma": 64.12}, "sites": [["Pb", "2i", 0.1595, 0.2666, 0.1901], ["Pb", "2i", 0.2332, 0.0064, 0.54], ["Pb", "2i", 0.2581, 0.4992, 0.484], ["Pb", "2i", 0.3211, 0.2123, 0.8145], ["Si", "2i", 0.2216, 0.7398, 0.1566], ["Si", "2i", 0.3461, 0.6889, 0.8354], ["O", "2i", 0.0129, 0.7206, 0.2465], ["O", "2i", 0.1012, 0.3105, 0.4163], ["O", "2i", 0.2042, 0.7734, 0.9942], ["O", "2i", 0.2128, 0.6167, 0.7511], ["O", "2i", 0.2655, 0.9185, 0.2223], ["O", "2i", 0.4044, 0.1927, 0.586], ["O", "2i", 0.4154, 0.8587, 0.7577], ["O", "2i", 0.4319, 0.516, 0.155]]}}, "notes_on_the_results": {"notes": ["Through its 4 to 5 O, each Pb shares a face with 0 to 1 Pb, edges with 2 to 4 Pb, and corners with 1 to 6 Pb (Pb–O–Pb 107 to 133°) and 1 to 4 Si. Through its 4 O, Si1 shares corners with 5 Pb and 2 Si (Si–O–Si 143 to 173°). Through its 4 O, Si2 shares corners with 6 Pb and 2 Si (Si–O–Si 143 to 173°).", "Another structure of this formula, one from the Materials Project in space group C2/c, is level with the crystal, and has nearly the same volume.", "No moments survive from a start with parallel spins.", "The band gap is direct, at the zone-boundary point k = (0.5, 0.5, 0.5). Here k is in the reciprocal axes of the conventional cell."]}, "run_times": {"relaxation_and_ground_state": ["The learned potential PET-MAD, first guess at the structure, which DFT may not use (28 atoms): 13 s on 4 vCPUs (Intel Xeon).", "r²SCAN single point, 2 runs (28 atoms): 14 s (24 k-points, spin-polarised) and 24 s (90 k-points) on 16 vCPUs (AMD EPYC).", "r²SCAN single point (28 atoms, 18 k-points): 12 s on 4 vCPUs (AMD EPYC).", "r²SCAN relaxation (28 atoms, 24 k-points, 6 steps): 19 s on 16 vCPUs (AMD EPYC).", "r²SCAN single point with band energies, 3 runs (28 atoms, 24 k-points): from 12 s (bands at 15 k-points) to 26 s (bands at 32 k-points) on 16 vCPUs (AMD EPYC), summing to 62 s.", "r²SCAN+SOC single point with band energies, 2 runs (28 atoms, 18 k-points): 29 s (with a search for the band edges over many further k-points) and 38 s (bands at 13 k-points) on 16 vCPUs (AMD EPYC).", "Together these used 51 vCPU-minutes."]}}